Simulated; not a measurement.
{"formula": "FeAl2F9", "space_group": "P-3m1", "property": "surface energy and band edges", "of": {"face": "(0 1 -1 1)", "termination": "half a plane of F, with FeAl2F6 at 1.84 Å beneath it as cut"}, "method": {"name": "r²SCAN+U (U = 2.5 eV on Fe) on a slab", "program": "dft"}, "notes": ["The cut leaves half of one plane on each side, and a face that ends in a whole plane can have very different values.", "The cut breaks 4.9 Al–F (1.80 to 1.81 Å) and 2.5 Fe–F (1.92 Å) bonds per nm², for the two new faces together.", "With a U, the d or f electrons at a face may have several states, and no other was sought.", "The slab is bare and stoichiometric. A learned potential (PET-OMat) chose its cut and starting positions, from which r²SCAN+U relaxed it.", "The remaining notes are on the crystal's structure and ground state.", "In our tests on five chlorides and bromides, the gap in r²SCAN with a U was up to 1.5 eV too narrow. We have tested no fluoride, whose gap may be several eV too narrow.", "r²SCAN+U can choose the wrong magnetic order, or give one to a crystal that really has none."], "caution": "Some of these results are doubtful; see the notes after them.", "structure": {"cell": {"a": 5.204, "c": 6.405}, "sites": [["Fe", "1a", 0, 0, 0], ["Al", "2d", "1/3", "2/3", 0.3423], ["F", "3f", 0.5, 0, 0.5], ["F", "6i", 0.1721, 0.8279, 0.1773]], "relaxed_in": "r²SCAN+U (U = 2.5 eV on Fe)", "starting_structure": "a calculated one, made by putting other elements into a structure from the Materials Project or the Crystallography Open Database and relaxing it with the learned potential PET-OMat", "slab": {"atoms": 96, "thickness_A": 14.7, "surface_cell": {"a": 5.2, "b": 15.66, "gamma": 90.0}}}, "values": {"surface_energy_J_per_m2": null, "ionisation_energy_eV": null, "electron_affinity_eV": null}, "ground_state": {"method": "r²SCAN+U", "program": "dft", "energy_above_hull_meV_per_atom": 25, "magnetic_order": "antiferromagnetic"}, "notes_on_the_results": {"notes": ["More than 3.5 Å below the face, neighbouring atoms move 0.5 Å against each other as the slab relaxes, so it may no longer be a piece of this crystal. So its figures are unreliable, and none is given as a value."], "on_the_method": {"known_error": "None applies, since it gives no value."}}, "run_times": {"this_property": ["The learned potential PET-OMat, first guess at the structure, which DFT may not use (24 atoms): 13 s on 4 vCPUs (AMD EPYC).", "The learned potential PET-OMat, screening and relaxations of candidate slabs, 4 runs: from 5.3 min (at most 96 atoms, 1 face) to 15 min (at most 96 atoms, 9 faces) on 16 vCPUs, summing to 36 min.", "r²SCAN+U relaxation in a fixed cell, 7 runs (spin-polarised, cell with vacuum): from 33 s (48 atoms, 8 k-points, 6 steps) to 4.0 min (96 atoms, 8 k-points, 8 steps) on 16 vCPUs, summing to 13 min.", "r²SCAN+U single point, 14 runs (spin-polarised): from 6 s (24 atoms, 48 k-points) to 2.3 min (120 atoms, 9 k-points, cell with vacuum) on 16 vCPUs, summing to 13 min.", "r²SCAN+U single point with band energies, 4 runs (spin-polarised): from 7 s (24 atoms, 36 k-points, bands at 1 k-point) to 13 min (144 atoms, 6 k-points, bands at 17 k-points, cell with vacuum) on 16 vCPUs, summing to 19 min.", "r²SCAN+U single point with band energies (24 atoms, 24 k-points, bands at 1 k-point, spin-polarised): 12 s on 4 vCPUs (Intel Xeon).", "HSE06 single point with band energies (24 atoms, 24 k-points, bands at 2 k-points, spin-polarised): 30 s on 16 vCPUs (AMD EPYC).", "HSE06 single point, 3 runs (spin-polarised, cell with vacuum): from 3.2 min (48 atoms, 6 k-points) to 4.5 min (72 atoms, 4 k-points) on 16 vCPUs, summing to 12 min.", "Together these used 25 vCPU-hours.", "These runs were for 4 cuts of its faces together."]}}